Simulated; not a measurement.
{"material": "amorphous SiO₂/largely crystalline HfO₂ with an oxide layer of 50% Dy and 50% La, at 3.6×10¹⁴ cations/cm²", "family": "thinner and thicker dipole layers between amorphous silica and largely crystalline hafnia", "design": {"dopant": "La", "codopant": "Dy", "share": 50, "cations": 4}, "added_cations_1e14_per_cm2": {"Dy": 1.81, "La": 1.81}, "method": "Learned potentials made this structure. NEP89 quenched the two films, and PET-MAD relaxed them, and then, with every mass set to 25 u, melted the middle of the stack at 5000 K, held it at 3200 K for 4.5 ps, cooled it to 1400 K in 9 ps and then to 100 K, and relaxed it. r²SCAN in our DFT code at 500 eV (PAW, Γ point, dipole correction) then relaxed it for up to 12 steps, towards 0.12 eV/Å. Atoms tagged 0 stayed where the potentials put them, and those tagged 2 moved as one body. The undoped stacks' and crystalline oxides' values were calculated beforehand in our DFT code, with the same PAW files. A threshold shift is the vacuum step of a blank, which is the same stack with a layer of HfO₂, less this stack's. The learned potential is poor for open 4f shells, so it melted Y in place of Dy, and only the DFT relaxation tells the two apart. There Dy is trivalent, with its 4f electrons held in the core, so their levels are left out of the gap. The blank's layer has as many cations as this one. What HSE06 adds to the blank is taken from a blank with eight. No cell was tested for whether bonds still join the silica to the hafnia.", "check_against_measurements": "At this dose the method failed its check. With La, Al and Y, mean shifts from the blank were 0.165 V off, where predicting no shift gives 0.166, though the three came out in the measured order. From the stack with no layer, which wasn't the check's zero, they were 0.05 V off. The measured values were interpolated or scaled from other doses, and the other elements and quantities are unchecked at this one. Measured with Dy alone, in other stacks: about −0.25 V from a 1 nm cap, of which an unknown share reached the interface (Van Elshocht et al., Journal of Vacuum Science and Technology B 27, 209, 2009). Measured with La alone, in other stacks: −55 mV for each 10¹⁴/cm² (Suarez-Segovia et al., IEEE Electron Device Letters), and −0.35 V from a cap of unknown dose (Sato et al., VLSI Symposium 2008).", "limits": "There is no silicon channel, gate metal or fixed charge, and the layer was put at the interface by hand. The potentials have no explicit long-range electrostatics. PET-MAD's energies favour large dipoles more than r²SCAN's do, so it probably exaggerates differences between layers. The slab's free faces can set its gap. The melt's height is fixed by an assumed volume for each oxide, which the added thickness mostly repeats.", "note": "This is one small glass. Its step scatters from glass to glass by 0.6 to 1.2 V, depending on the layer, so only the mean of many is a prediction. A state's shares are as our DFT code divides it among the atoms, and another division would give other shares.", "caution": "Some of these results are doubtful; see the notes after them.", "zero_of_the_shifts": "The blank only adds HfO₂ to HfO₂, which should shift nothing, yet its vacuum step lies 0.21 ± 0.05 V from that of the stack with no layer, for an unknown cause. So the zero of these shifts is unsure by about that much, and those from the blank were mostly more negative than the measured ones.", "threshold_shift_of_all_cells_V": {"mean": -0.312, "standard_error": 0.072, "cells": 128, "mean_from_the_stack_with_no_layer": -0.099}, "r2SCAN": {"vacuum_step_hafnia_less_silica_eV": -1.496, "slab_gap_eV": 3.836, "highest_filled_state_shares": {"O": 0.95, "Si": 0.03, "Hf": 0.01, "La": 0.01, "Dy": 0.01}, "lowest_empty_state_shares": {"O": 0.46, "Si": 0.0, "Hf": 0.52, "La": 0.01, "Dy": 0.01}, "threshold_shift_V": 0.833, "largest_force_left_eV_per_angstrom": 0.498, "dopants": {"Dy": {"effective_coordination_number": 4.05, "oxygen_bond_angstrom": 2.211, "share_of_its_oxygens_on_Si": 0.7, "share_of_its_oxygens_on_Hf": 0.5}, "La": {"effective_coordination_number": 5.61, "oxygen_bond_angstrom": 2.461, "share_of_its_oxygens_on_Si": 0.38, "share_of_its_oxygens_on_Hf": 0.69}}, "Si_O_Si_bridges": 42, "oxygens_on_one_Si": 12, "O_O_bonds": 0}, "structure_from_the_learned_potentials": {"cell_angstrom": [10.5, 10.5, 28.0], "elements": "O O O O O O O O O Si O O Si Si O Si Si Si O O O O O O O Si O O O O O Si O O O O O O O O O O Si Si Si O Si O O O Si O O O Si Si O O Si Si Si O Si O Si Si O O Si O Si Si O Hf O O Hf Hf Hf O O Hf Hf O O O O Hf O O O O Hf Hf Hf Hf Hf O O O O Hf Hf O O O Hf O Hf O O O Hf Hf O O Hf O O Hf O Hf O O O Hf Hf O O O O O O Hf O O O O O O O O O O La O O La Dy Dy O O O O", "tags": "0110111011010100010100100010011100100001110011011111110100010000010011112111221212211112112211111122211222221222112122222212122111112212221211111111111111", "positions_angstrom": [[2.528, 2.356, 7.822], [1.808, 6.997, 11.095], [9.791, 0.187, 10.875], [9.384, 2.866, 5.549], [2.872, 3.186, 14.62], [9.416, 8.06, 10.514], [0.547, 9.264, 12.725], [5.701, 1.542, 8.207], [3.893, 1.903, 10.321], [2.097, 8.109, 9.955], [9.777, 0.232, 5.819], [2.591, 3.368, 12.065], [1.121, 2.605, 8.596], [0.259, 0.239, 12.234], [4.651, 5.591, 5.279], [5.046, 5.304, 8.434], [5.757, 1.38, 6.594], [9.972, 9.466, 9.817], [10.267, 6.33, 7.635], [6.255, 1.852, 13.378], [6.161, 8.542, 7.937], [0.676, 4.146, 8.439], [4.394, 5.967, 14.723], [8.3, 8.687, 6.267], [2.06, 7.514, 8.42], [2.782, 2.344, 6.203], [1.801, 0.898, 12.09], [6.246, 7.569, 5.494], [6.214, 5.723, 7.402], [7.384, 6.951, 9.445], [1.06, 9.329, 9.772], [8.594, 6.664, 10.43], [2.756, 3.814, 5.516], [6.211, 10.37, 6.12], [6.509, 2.105, 10.687], [10.495, 1.789, 7.755], [9.468, 9.701, 8.273], [2.093, 6.323, 6.11], [4.251, 1.66, 5.981], [3.43, 8.931, 10.394], [1.262, 2.221, 10.11], [5.866, 8.741, 10.679], [6.706, 8.83, 6.44], [8.045, 3.649, 6.136], [2.486, 2.011, 11.136], [9.908, 1.096, 13.318], [3.29, 5.213, 6.098], [4.244, 7.821, 12.67], [8.663, 2.804, 15.03], [4.87, 6.594, 9.441], [9.363, 2.604, 13.589], [5.294, 3.97, 9.321], [5.766, 4.141, 12.138], [9.243, 6.667, 13.946], [1.117, 7.121, 7.149], [6.717, 2.813, 12.179], [1.428, 1.684, 5.555], [7.371, 4.934, 5.307], [9.78, 4.975, 8.401], [1.839, 3.821, 13.51], [6.162, 5.963, 5.796], [6.855, 2.518, 6.159], [9.676, 9.382, 6.703], [8.59, 4.231, 7.576], [10.389, 1.69, 6.123], [6.034, 7.814, 9.372], [3.717, 4.89, 7.628], [0.492, 8.458, 6.457], [4.515, 9.09, 11.609], [9.422, 5.397, 9.885], [5.337, 2.341, 9.609], [7.753, 6.218, 13.34], [3.633, 9.092, 22.721], [3.812, 4.415, 16.075], [0.191, 0.074, 19.022], [5.497, 5.159, 17.069], [1.884, 2.691, 22.29], [1.885, 7.94, 22.288], [0.301, 9.474, 17.188], [7.136, 6.651, 22.657], [0.086, 2.542, 18.261], [3.634, 5.276, 21.19], [5.385, 7.939, 22.289], [2.024, 8.342, 17.788], [8.459, 5.636, 16.688], [4.042, 9.332, 15.234], [7.114, 5.252, 19.146], [0.138, 0.026, 21.19], [7.303, 7.736, 18.533], [7.138, 0.31, 19.07], [0.132, 3.842, 22.714], [5.383, 9.406, 20.901], [1.838, 1.676, 18.487], [6.874, 9.463, 17.543], [5.55, 6.478, 18.564], [8.888, 7.454, 15.777], [5.142, 7.752, 14.539], [8.835, 10.316, 17.15], [0.135, 6.652, 22.657], [3.636, 1.402, 22.663], [1.885, 4.155, 20.899], [7.278, 3.902, 15.952], [3.598, 9.655, 17.234], [8.887, 9.41, 20.897], [1.887, 1.429, 20.709], [8.888, 6.681, 20.702], [8.884, 2.689, 22.283], [0.135, 9.093, 22.714], [8.962, 1.422, 18.505], [7.132, 3.84, 22.71], [5.381, 1.427, 20.703], [7.136, 1.4, 22.654], [8.814, 6.24, 18.623], [1.881, 6.41, 18.407], [5.384, 6.678, 20.705], [0.022, 8.543, 15.402], [5.383, 2.69, 22.284], [8.884, 4.158, 20.895], [8.89, 1.43, 20.701], [0.134, 5.275, 21.188], [1.887, 6.677, 20.705], [7.135, 0.024, 21.188], [3.548, 0.327, 18.959], [3.635, 3.843, 22.716], [7.224, 5.067, 14.308], [7.134, 5.275, 21.188], [3.635, 0.025, 21.194], [0.17, 5.504, 19.056], [7.651, 2.73, 17.687], [3.664, 5.758, 19.084], [3.218, 2.94, 17.717], [7.102, 8.384, 15.787], [1.887, 9.404, 20.897], [8.886, 7.942, 22.285], [9.841, 7.7, 17.677], [3.634, 6.65, 22.66], [0.135, 1.401, 22.66], [5.382, 4.156, 20.894], [5.395, 0.278, 16.878], [7.135, 9.091, 22.714], [1.85, 0.342, 16.876], [0.27, 3.476, 13.545], [5.423, 2.958, 15.837], [8.095, 6.016, 11.797], [4.071, 5.513, 12.035], [4.573, 10.37, 12.536], [6.74, 7.458, 13.4], [5.397, 2.171, 18.371], [4.684, 1.089, 14.418], [0.778, 7.279, 13.092], [8.339, 3.066, 12.402], [2.01, 5.424, 13.433], [2.286, 5.518, 16.742], [4.962, 8.242, 17.719]]}, "structure_after_r2SCAN": {"cell_angstrom": [10.5, 10.5, 28.0], "elements": "O O O O O O O O O Si O O Si Si O Si Si Si O O O O O O O Si O O O O O Si O O O O O O O O O O Si Si Si O Si O O O Si O O O Si Si O O Si Si Si O Si O Si Si O O Si O Si Si O Hf O O Hf Hf Hf O O Hf Hf O O O O Hf O O O O Hf Hf Hf Hf Hf O O O O Hf Hf O O O Hf O Hf O O O Hf Hf O O Hf O O Hf O Hf O O O Hf Hf O O O O O O Hf O O O O O O O O O O La O O La Dy Dy O O O O", "tags": "0110111011010100010100100010011100100001110011011111110100010000010011112111221212211112112211111122211222221222112122222212122111112212221211111111111111", "positions_angstrom": [[2.528, 2.356, 7.822], [1.941, 7.004, 11.064], [9.865, 0.216, 10.826], [9.384, 2.866, 5.549], [3.235, 3.13, 14.54], [9.455, 8.069, 10.466], [0.656, 9.271, 12.62], [5.701, 1.542, 8.207], [4.01, 1.848, 10.258], [2.165, 8.122, 9.931], [9.777, 0.232, 5.819], [2.876, 3.319, 12.018], [1.121, 2.605, 8.596], [0.385, 0.242, 12.142], [4.651, 5.591, 5.279], [5.046, 5.304, 8.434], [5.757, 1.38, 6.594], [10.024, 9.466, 9.796], [10.267, 6.33, 7.635], [6.761, 1.508, 13.223], [6.161, 8.542, 7.937], [0.676, 4.146, 8.439], [4.765, 5.893, 14.643], [8.3, 8.687, 6.267], [2.06, 7.514, 8.42], [2.782, 2.344, 6.203], [1.925, 0.881, 11.999], [6.246, 7.569, 5.494], [6.214, 5.723, 7.402], [7.455, 6.962, 9.343], [1.12, 9.342, 9.752], [8.618, 6.691, 10.391], [2.756, 3.814, 5.516], [6.211, 10.37, 6.12], [6.681, 2.15, 10.598], [10.495, 1.789, 7.755], [9.468, 9.701, 8.273], [2.093, 6.323, 6.11], [4.251, 1.66, 5.981], [3.519, 8.918, 10.35], [1.352, 2.305, 10.121], [5.945, 8.651, 10.716], [6.706, 8.83, 6.44], [8.045, 3.649, 6.136], [2.617, 2.001, 11.073], [10.1, 1.102, 13.263], [3.29, 5.213, 6.098], [4.305, 7.883, 12.76], [8.99, 2.879, 14.913], [4.915, 6.586, 9.45], [9.654, 2.638, 13.474], [5.32, 4.001, 9.372], [5.963, 3.91, 12.381], [9.612, 6.874, 13.577], [1.117, 7.121, 7.149], [7.013, 2.676, 12.14], [1.428, 1.684, 5.555], [7.371, 4.934, 5.307], [9.78, 4.975, 8.401], [2.162, 3.787, 13.459], [6.162, 5.963, 5.796], [6.855, 2.518, 6.159], [9.676, 9.382, 6.703], [8.59, 4.231, 7.576], [10.389, 1.69, 6.123], [6.088, 7.795, 9.358], [3.717, 4.89, 7.628], [0.492, 8.458, 6.457], [4.578, 9.065, 11.592], [9.416, 5.386, 9.898], [5.431, 2.352, 9.602], [8.02, 6.468, 13.292], [4.246, 9.136, 22.591], [4.295, 4.307, 15.969], [0.821, 0.096, 18.88], [6.042, 5.01, 16.981], [2.497, 2.736, 22.161], [2.497, 7.985, 22.158], [0.908, 9.487, 17.022], [7.749, 6.696, 22.527], [0.76, 2.602, 18.15], [4.246, 5.321, 21.06], [5.997, 7.984, 22.159], [2.583, 8.32, 17.701], [9.115, 5.602, 16.655], [4.489, 9.59, 15.093], [7.69, 5.343, 19.006], [0.75, 0.071, 21.06], [7.66, 7.843, 18.461], [7.884, 0.351, 18.957], [0.745, 3.886, 22.584], [5.996, 9.451, 20.771], [2.443, 1.618, 18.372], [7.775, 9.526, 17.36], [6.088, 6.468, 18.353], [9.56, 7.276, 15.587], [5.391, 7.763, 14.672], [9.561, 10.557, 16.936], [0.748, 6.697, 22.527], [4.248, 1.446, 22.533], [2.498, 4.2, 20.769], [7.706, 3.973, 15.904], [4.22, 9.591, 17.109], [9.499, 9.455, 20.767], [2.499, 1.474, 20.579], [9.5, 6.726, 20.573], [9.497, 2.734, 22.154], [0.748, 9.138, 22.585], [9.603, 1.551, 18.373], [7.744, 3.884, 22.58], [5.994, 1.472, 20.573], [7.748, 1.445, 22.524], [9.366, 6.378, 18.525], [2.484, 6.399, 18.308], [5.997, 6.723, 20.575], [0.805, 8.285, 15.331], [5.995, 2.735, 22.154], [9.496, 4.203, 20.766], [9.502, 1.475, 20.571], [0.746, 5.32, 21.059], [2.5, 6.722, 20.575], [7.747, 0.068, 21.058], [4.145, 0.274, 18.846], [4.247, 3.887, 22.586], [7.705, 5.361, 14.406], [7.746, 5.32, 21.058], [4.247, 0.069, 21.064], [0.719, 5.63, 18.923], [8.205, 2.796, 17.6], [4.266, 5.767, 18.972], [3.828, 2.877, 17.605], [8.025, 8.415, 15.712], [2.5, 9.449, 20.767], [9.498, 7.987, 22.155], [10.163, 7.94, 17.59], [4.247, 6.695, 22.53], [0.747, 1.445, 22.53], [5.994, 4.201, 20.764], [6.092, 0.032, 16.979], [7.748, 9.136, 22.584], [2.491, 0.298, 16.745], [0.592, 3.454, 13.466], [5.911, 2.899, 15.65], [7.909, 6.134, 11.726], [4.45, 5.487, 12.097], [4.609, 10.461, 12.332], [6.921, 7.638, 13.483], [6.008, 2.07, 18.229], [4.902, 1.168, 14.085], [1.317, 7.384, 13.128], [8.616, 3.109, 12.295], [2.376, 5.377, 13.409], [2.791, 5.425, 16.685], [5.364, 7.819, 16.902]]}, "notes_on_the_results": {"known_limit": "Where our DFT code holds a lanthanide's 4f shell in the core, it uses pslibrary's PAW files with an added f projector. That projector was set by agreement with VASP, so a repeat in VASP isn't wholly independent. "}, "run_times": ["melt and quench of 2 cells with the learned potential PET-MAD, 64 runs (154 atoms): 1,974 to 5,751 s each on 4 vCPUs (AMD EPYC, Intel Xeon).", "r²SCAN relaxation in our DFT code, 128 runs (154 atoms): 101 to 719 s each on 16 vCPUs (AMD EPYC, Intel Xeon).", "HSE06 single point in our DFT code, 4 runs (154 atoms): 476 to 935 s each on 16 vCPUs (AMD EPYC, Intel Xeon)."]}